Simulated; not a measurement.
{"formula": "FePaF6", "space_group": "Immm", "property": "refractive index and optical absorption", "method": {"name": "r²SCAN+U by independent particles, moved to HSE06's gap, without excitons, local fields, phonons or spin–orbit coupling", "program": "dft", "known_error": "We have no test on magnets, and in our tests on 54 other crystals with direct gaps over 1.2 eV, it missed the refractive index measured below the gap by 3% on average."}, "notes": ["Spin–orbit coupling, which is left out, splits a partly filled f shell, and may change the gap and this spectrum markedly.", "The onsets share the error of HSE06's gap. We have no test on such magnets, and in our tests on four magnetic dioxides of actinides HSE06 missed the measured gap by 0.3 eV on average.", "Coordinates of k are in the reciprocal axes of the conventional cell.", "The remaining notes are on the crystal's structure and ground state.", "Few compounds of Pa have been made, so a missing competing phase is likelier than usual.", "A partly filled 5f shell has several states in r²SCAN, and a calculation can end in one that is up to 0.1 eV per atom above the lowest, with another gap and another ranking of the magnetic orders.", "r²SCAN puts the filled 5f levels of protactinium too high and the empty ones too low, so the real gap may be much wider than r²SCAN's, as it was by 1.5 to 2 eV in our tests of three dioxides.", "With spin–orbit coupling a gap in r²SCAN+U is usually too narrow, so it needn't be nearer the real one than the gap without.", "r²SCAN+U can choose the wrong magnetic order, or give one to a crystal that really has none.", "With a U, an order of the d orbitals can distort a crystal far more than it really does."], "caution": "Some of these results are doubtful; see the notes after them.", "structure": {"cell": {"a": 5.952, "b": 6.096, "c": 8.567}, "sites": [["Fe", "2a", 0, 0, 0], ["Pa", "2c", 0.5, 0.5, 0], ["F", "4i", 0, 0, 0.2444], ["F", "8n", 0.2381, 0.2439, 0]], "relaxed_in": "r²SCAN+U (U = 2.5 eV on Fe)", "starting_structure": "a guess, made by putting other elements into a known structure and scaling its cell"}, "values": {"refractive_index_at_long_wavelengths": 1.43, "electronic_permittivity": 2.04, "refractive_index_at_589_nm": 1.44, "refractive_index_at_589_nm_by_polarisation": {"along a": 1.44, "along b": 1.43, "along c": 1.44}, "birefringence_at_long_wavelengths": 0.008, "birefringence_at_589_nm": 0.009, "abbe_number": 61, "onset_of_direct_absorption_at_1_per_μm_eV": 5.08, "onset_above_band_gap_eV": 1.49, "onset_of_direct_absorption_at_10_per_μm_eV": 5.84, "direct_absorption_at_589_nm_per_μm": 0, "efficiency_of_an_ideal_solar_cell_0.5_μm_thick_by_direct_absorption_percent": 0.0}, "ground_state": {"method": "r²SCAN+U", "program": "dft", "energy_above_hull_meV_per_atom": 65, "magnetic_order": "ferromagnetic"}, "notes_on_the_results": {"notes": ["Every transition is moved up by 1.87 eV, which makes the least direct gap 3.62 eV, as in HSE06. The band gap in HSE06 is 3.59 eV, and without phonons nothing is absorbed between the two.", "The transition across r²SCAN+U's least direct gap, at the zone-boundary point k = (0, 0.5, 0.5), is forbidden or nearly so: its Kane energy 2|p|²/m is under 0.01 eV. No transition at that point up to 3.0 eV higher has a mean Kane energy of 1 eV.", "Direct absorption that is under 1 per μm, but can still matter in a thick piece, begins at the least direct gap of 3.62 eV.", "The polarisations' onsets lie close together: their spread, from where one reaches 1 per μm to where all do, is 0.05 eV.", "Up to 11 eV, the mean ε₂, smoothed by 0.1 eV, has 6 peaks, of which the lowest in energy and the most prominent are 0.17 at 5.2 eV, 0.66 at 6.1 eV, 1.0 at 7.5 eV and 1.4 at 9.7 eV.", "The shift exceeds the gap that it corrects, so the strength of the absorption near the edge is uncertain. Where that absorption is strong, the index is uncertain too, even at long wavelengths. In a magnet one shift for all transitions is crude, and those within an ion's own shell, which colour many such crystals, are missing. With Pa, spin–orbit coupling could lower the edge by anything from almost nothing to about 1.2 eV, and no value from this spectrum is corrected for that. If p, d or f levels of Pa form a band edge, spin–orbit coupling mixes them, which can brighten a weak or forbidden transition, though not one that parity forbids. r²SCAN+U misplaces the f levels of Pa, so the transitions from or to them are unreliable.", "The remaining notes are on the crystal's structure and ground state.", "The crystal's relaxation began in space group Fm-3m with 8 atoms in the primitive cell, and didn't keep that symmetry.", "The lowest calculated mixture of competing phases rests on the fitted energy of Fe, with which that metal's compounds are usually off by 0.1 eV for each of its atoms, and seldom by over 0.3. Alloys and other metal-rich compounds of Fe are left out in r²SCAN+U, and one of them might lower the mixture.", "The ground state's moments on protactinium are the spins alone, without the orbital moments that spin–orbit coupling brings. The real moments on protactinium, and their order, may be quite different, or they may vanish."]}, "run_times": {"this_property": ["HSE06 single point with band energies, 2 runs (8 atoms, 48 k-points, bands at 5 k-points, spin-polarised): 1.8 to 1.9 min each on 16 vCPUs (Intel Xeon).", "PBEsol+U single point, 2 runs (8 atoms, 16 k-points, spin-polarised): 6 to 8 s each on 4 vCPUs (Intel Xeon).", "PBEsol+U search for the lowest filling of the orbitals (8 atoms, 16 k-points, spin-polarised, light settings): 23 s on 4 vCPUs (Intel Xeon).", "r²SCAN+U single point with independent-particle optics, 2 runs (8 atoms, 288 k-points, spin-polarised): 82 s (1 k-point for the optics, 31 empty bands) and 13 min (48 empty bands, k·p interpolation between the k-points) on 4 vCPUs (Intel Xeon).", "Together these used 1.9 vCPU-hours."]}}